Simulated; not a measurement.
{"series": "Capture at the (+1/0) level of Ag_Zn in wurtzite ZnO, alone and with a neighbouring defect", "what_changes": "the neighbour", "about": "These values are gathered from the members' own records, and the series may have further members that aren't given here. A pair of members is compared in the methods that have both. The methods disagree on it if two put it in opposite orders, each by more than any stated margin, and it's otherwise too close to tell if one is within that margin. Signs are counted likewise. A percentage is null where the mean size is within the margin. Agreement between methods doesn't show that they're right.", "quantities": [{"quantity": "the level above the valence band, in eV", "methods_and_checks": ["DFT, in supercells of 120 to 224 sites, with the screened hybrid HSE06, r²SCAN with 1/ε∞ of exact exchange (DD-r²SCAN), the middle-range hybrid HISS and plain r²SCAN. Each has its own band edges and its own curves, along the line between the two charges' minima. A small v is a vacancy. HSE06's levels passed their lab check, missing 55 measured ones, mostly in Si, Ge and GaN, by 0.13 eV on average (10% of the gap), while HISS's and r²SCAN's failed it. HSE06's differences within a host missed by 0.14 eV, nearly their own mean size, its only three in oxides were about 0.4 eV too shallow, and no gate oxide or silicon nitride was checked."], "members": [{"member": "Ag_Zn", "note": "It's outside the gap in r²SCAN.", "HSE06": 0.28, "r²SCAN": -0.08}, {"member": "Ag_Zn–v_O", "note": "0 is never the stable charge.", "HSE06": 1.68, "DD-r²SCAN": 2.19, "HISS": 2.39, "r²SCAN": 0.65}, {"member": "Ag_Zn–v_Zn", "note": "Its own record has further notes.", "HSE06": 0.21, "DD-r²SCAN": 0.76, "HISS": 0.76}, {"member": "Ag_Zn–H_i", "note": "Its own record has further notes. It's outside the gap in r²SCAN.", "HSE06": 0.59, "DD-r²SCAN": 0.95, "HISS": 0.9, "r²SCAN": -0.02}, {"member": "Ag_Zn–Li_i", "HSE06": 0.62, "DD-r²SCAN": 0.96, "HISS": 0.92, "r²SCAN": 0.03}, {"member": "Ag_Zn–F_O", "note": "Its own record has further notes.", "HSE06": 0.75, "DD-r²SCAN": 1.1}, {"member": "Ag_Zn–Mg_Zn", "note": "It's outside the gap in r²SCAN.", "HSE06": 0.28, "r²SCAN": -0.14}, {"member": "Ag_Zn–Al_Zn", "HSE06": 0.73, "DD-r²SCAN": 1.09, "HISS": 1.06, "r²SCAN": 0.13}, {"member": "Ag_Zn–S_O", "note": "+1 is never the stable charge. Its own record has further notes. It's outside the gap in r²SCAN.", "HSE06": 0.56, "DD-r²SCAN": 0.84, "HISS": 0.83}, {"member": "Ag_Zn–Ga_Zn", "note": "Its own record has further notes.", "HISS": 1.11, "r²SCAN": 0.14}, {"member": "Ag_Zn–In_Zn", "note": "Its own record has further notes.", "HSE06": 0.81, "HISS": 1.13, "r²SCAN": 0.18}]}, {"quantity": "the mean of the two charges' relaxation energies, in eV", "methods_and_checks": ["DFT, in supercells of 120 to 224 sites, with the screened hybrid HSE06, r²SCAN with 1/ε∞ of exact exchange (DD-r²SCAN), the middle-range hybrid HISS and plain r²SCAN. Each has its own band edges and its own curves, along the line between the two charges' minima. A small v is a vacancy. These missed their lab check: 20 in HSE06, mostly in GaN, were too large by 0.17 eV on average (53% of their mean), as an offset and not a factor, though changes within a host were good to 28%."], "members": [{"member": "Ag_Zn", "HSE06": 0.55}, {"member": "Ag_Zn–v_O", "note": "0 is never the stable charge. HSE06's, DD-r²SCAN's and HISS's rest on an extended curve.", "HSE06": 1.05, "DD-r²SCAN": 1.15, "HISS": 1.24}, {"member": "Ag_Zn–v_Zn", "note": "Its own record has further notes. HSE06's and DD-r²SCAN's rest on an extended curve. In DD-r²SCAN and HISS Ag_Zn–v_Zn(0) changes its electronic state on the way to the conduction band, probably as its remaining hole hops to the carrier's atom.", "HSE06": 0.69, "DD-r²SCAN": 0.85, "HISS": 1.01}, {"member": "Ag_Zn–H_i", "note": "Its own record has further notes. r²SCAN's rests on an extended curve.", "HSE06": 0.79, "DD-r²SCAN": 0.83, "HISS": 0.95, "r²SCAN": 0.53}, {"member": "Ag_Zn–Li_i", "note": "r²SCAN's rests on an extended curve.", "HSE06": 0.71, "DD-r²SCAN": 0.75, "HISS": 0.86}, {"member": "Ag_Zn–F_O", "note": "Its own record has further notes. r²SCAN's rests on an extended curve.", "DD-r²SCAN": 0.87, "HISS": 0.98, "r²SCAN": 0.61}, {"member": "Ag_Zn–Mg_Zn", "note": "r²SCAN's rests on an extended curve.", "HSE06": 0.56, "r²SCAN": 0.28}, {"member": "Ag_Zn–Al_Zn", "note": "r²SCAN's rests on an extended curve.", "HSE06": 0.73, "DD-r²SCAN": 0.77, "HISS": 0.88}, {"member": "Ag_Zn–S_O", "note": "+1 is never the stable charge. Its own record has further notes.", "HSE06": 0.85, "HISS": 1.0}, {"member": "Ag_Zn–Ga_Zn", "note": "Its own record has further notes. r²SCAN's rests on an extended curve.", "HSE06": 0.81, "DD-r²SCAN": 0.85, "HISS": 0.97, "r²SCAN": 0.64}, {"member": "Ag_Zn–In_Zn", "note": "Its own record has further notes. r²SCAN's rests on an extended curve.", "DD-r²SCAN": 0.86, "HISS": 0.96, "r²SCAN": 0.59}]}, {"quantity": "the classical barrier to capturing an electron, in eV, where the level is in the gap and the curves give one under 2.5", "methods_and_checks": ["DFT, in supercells of 120 to 224 sites, with the screened hybrid HSE06, r²SCAN with 1/ε∞ of exact exchange (DD-r²SCAN), the middle-range hybrid HISS and plain r²SCAN. Each has its own band edges and its own curves, along the line between the two charges' minima. A small v is a vacancy. These missed their lab check: half of 16 in HSE06 were 0.12 to 2.3 eV where the measured activation energy is under 0.09, so a high one doesn't show that the real capture is slow."], "members": [{"member": "Ag_Zn", "note": "HSE06's rests on an extended curve."}, {"member": "Ag_Zn–v_O", "note": "0 is never the stable charge. HSE06's, DD-r²SCAN's and HISS's rest on an extended curve.", "HSE06": 0.01, "DD-r²SCAN": 0.0, "HISS": 0.01, "r²SCAN": 0.02}, {"member": "Ag_Zn–v_Zn", "note": "Its own record has further notes. HSE06's is 0.6 to 1.2, by where the extension begins. HISS's rests on an extended curve. In HSE06 the range of the electron's barrier includes an extension from a point at which two orbitals seem to mix, which tends to be too high. In HISS Ag_Zn–v_Zn(0) changes its electronic state on the way to the conduction band, probably as its remaining hole hops to the carrier's atom."}, {"member": "Ag_Zn–H_i", "note": "Its own record has further notes."}, {"member": "Ag_Zn–Li_i"}, {"member": "Ag_Zn–F_O", "note": "Its own record has further notes.", "DD-r²SCAN": 0.59, "HISS": 0.52}, {"member": "Ag_Zn–Mg_Zn", "note": "HSE06's rests on an extended curve."}, {"member": "Ag_Zn–Al_Zn"}, {"member": "Ag_Zn–S_O", "note": "+1 is never the stable charge. Its own record has further notes."}, {"member": "Ag_Zn–Ga_Zn", "note": "Its own record has further notes.", "r²SCAN": 0.09}, {"member": "Ag_Zn–In_Zn", "note": "Its own record has further notes."}]}, {"quantity": "the classical barrier to capturing a hole, in eV, where the level is in the gap and the curves give one under 2.5", "methods_and_checks": ["DFT, in supercells of 120 to 224 sites, with the screened hybrid HSE06, r²SCAN with 1/ε∞ of exact exchange (DD-r²SCAN), the middle-range hybrid HISS and plain r²SCAN. Each has its own band edges and its own curves, along the line between the two charges' minima. A small v is a vacancy. These missed their lab check: half of 16 in HSE06 were 0.12 to 2.3 eV where the measured activation energy is under 0.09, so a high one doesn't show that the real capture is slow."], "members": [{"member": "Ag_Zn", "HSE06": 0.03}, {"member": "Ag_Zn–v_O", "note": "0 is never the stable charge.", "r²SCAN": 0.0}, {"member": "Ag_Zn–v_Zn", "note": "Its own record has further notes. DD-r²SCAN's rests on an extended curve.", "HSE06": 0.08, "DD-r²SCAN": 0.0, "HISS": 0.01}, {"member": "Ag_Zn–H_i", "note": "Its own record has further notes. HSE06's, DD-r²SCAN's and HISS's rest on an extended curve.", "HSE06": 0.02, "DD-r²SCAN": 0.0, "HISS": 0.0}, {"member": "Ag_Zn–Li_i", "note": "DD-r²SCAN's, HISS's and r²SCAN's rest on an extended curve.", "HSE06": 0.0, "DD-r²SCAN": 0.03, "HISS": 0.0, "r²SCAN": 0.09}, {"member": "Ag_Zn–F_O", "note": "Its own record has further notes. HSE06's, DD-r²SCAN's, HISS's and r²SCAN's rest on an extended curve.", "HSE06": 0.0, "DD-r²SCAN": 0.02, "HISS": 0.0}, {"member": "Ag_Zn–Mg_Zn", "HSE06": 0.03}, {"member": "Ag_Zn–Al_Zn", "note": "HSE06's, DD-r²SCAN's, HISS's and r²SCAN's rest on an extended curve.", "HSE06": 0.0, "DD-r²SCAN": 0.06, "HISS": 0.02, "r²SCAN": 0.06}, {"member": "Ag_Zn–S_O", "note": "+1 is never the stable charge. Its own record has further notes.", "HSE06": 0.01, "DD-r²SCAN": 0.02, "HISS": 0.0}, {"member": "Ag_Zn–Ga_Zn", "note": "Its own record has further notes. HSE06's, DD-r²SCAN's, HISS's and r²SCAN's rest on an extended curve.", "HSE06": 0.0, "DD-r²SCAN": 0.04, "HISS": 0.01}, {"member": "Ag_Zn–In_Zn", "note": "Its own record has further notes. HSE06's, DD-r²SCAN's, HISS's and r²SCAN's rest on an extended curve.", "HSE06": 0.0, "DD-r²SCAN": 0.04, "HISS": 0.01, "r²SCAN": 0.07}]}]}